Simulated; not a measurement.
{"formula": "KCoHfSe3", "space_group": "P2_1/m", "property": "band gap", "method": {"name": "HSE06, without phonons or spin–orbit coupling, but for the values that name the coupling", "program": "dft", "known_error": "In our tests on 44 magnetic insulators of 3d metals, HSE06 missed the measured gap, mostly an edge of absorption, by 0.7 eV on average, and was usually too wide."}, "notes": ["HSE06's band edges were sought on its k-mesh, at points where the ground state's bands lie at or near their edges, and where its own levels pointed to a narrower gap. So a place that symmetry doesn't fix is usually taken from those bands, and is only rough.", "HSE06 can open a false gap in a magnetic chalcogenide, pnictide or intermetallic compound of V, Cr, Fe, Co or Ni that is really a metal, or make a real gap far too wide: in one of our tests three times the measured one.", "That is with the moments along c, and is only an estimate, since a magnet's band edges may be other states in the two methods.", "Coordinates of k are in the reciprocal axes of the conventional cell.", "The remaining notes are on the crystal's structure and ground state.", "r²SCAN's large moments can open a gap in a chalcogenide or pnictide of Fe, Co or Ni that is really a metal, as FeSe is, though a real gap may also be over twice as wide.", "r²SCAN can choose the wrong magnetic order, or give one to a crystal that really has none."], "caution": "The crystal's structure or ground state is in some doubt; see the notes after the results.", "structure": {"cell": {"a": 8.768, "b": 3.83, "c": 9.566, "beta": 112.06}, "sites": [["K", "2e", 0.2268, 0.25, 0.251], ["Co", "2e", 0.081, 0.25, 0.602], ["Hf", "2e", 0.6912, 0.25, 0.1674], ["Se", "2e", 0.1112, 0.25, 0.8636], ["Se", "2e", 0.536, 0.25, 0.8553], ["Se", "2e", 0.7778, 0.25, 0.4605]], "relaxed_in": "r²SCAN", "starting_structure": "a calculated one from the Alexandria database"}, "values": {"band_gap_eV": 1.16, "gap_type": "indirect", "valence_top_at": "near k = (0.44, 0.1, −0.44)", "conduction_bottom_at": "zone-boundary point k = (0, 0, 0.5)", "least_direct_gap_eV": 1.26, "least_direct_gap_at": "Γ", "band_gap_with_spin_orbit_eV": 1.16}, "ground_state": {"method": "r²SCAN", "program": "dft", "energy_above_hull_meV_per_atom": 0, "band_gap_eV": 0.67, "band_gap_with_spin_orbit_eV": 0.67, "magnetic_order": "antiferromagnetic"}, "notes_on_the_results": {"notes": ["Spin–orbit coupling doesn't change the gap in r²SCAN on this structure, and so is taken not to change HSE06's.", "The remaining notes are on the crystal's structure and ground state.", "Against the structure on which the magnetic orders were first compared, the lowest one's relaxation strains the crystal by up to 1.2% and shifts atoms by up to 0.14 Å."]}, "run_times": {"this_property": ["HSE06 single point with band energies, 2 runs (12 atoms, 30 k-points, bands at 9 k-points, spin-polarised): 63 s to 2.1 min each on 16 vCPUs.", "PBEsol+U single point, 2 runs (12 atoms, 12 k-points, spin-polarised): 17 to 20 s each on 4 vCPUs (Intel Xeon).", "PBEsol+U search for the lowest filling of the orbitals (12 atoms, 12 k-points, spin-polarised, light settings): 2.0 min on 4 vCPUs (Intel Xeon).", "Together these used 61 vCPU-minutes."]}}